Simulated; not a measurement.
{"formula": "Fe2Pd2Pt", "space_group": "Immm", "property": "magnetic ground state among collinear orders", "method": {"name": "r²SCAN", "program": "dft", "known_error": "On metals of V to Ni other than oxides and halides in our tests, it told rightly whether a magnet has a net moment or is an antiferromagnet in 82 of 96, made strong magnets' net moments 14% too large on average, and gave moments to 13 of 22 that have no magnetic order. Its competing phases and elements may have used any of our builds. Put on one zero, their energies agreed within 0.13 meV per atom in nine of ten, but about one magnetic run in fifty ended in another state."}, "notes": ["The moments are spins alone, and a site's is that within a sphere whose radius is about 0.4 of its atom's shortest bond.", "The values with spin–orbit coupling rest on a further run, with no atom moved and the spins started along c. All the others leave it out.", "Moments that are too large can reverse the polarisation's sign, as they do in iron.", "r²SCAN puts the magnetic metals Cr, Fe and Co too low in energy beside many of their compounds, so one that has been made can seem unstable, most of all where that element is among its competing phases.", "In our tests r²SCAN made most magnetic metals' net moments too large, a few by over half. A weak moment can be several times too large, and even a large one may not be real."], "caution": "Some of these results are doubtful; see the notes after them.", "values": {"magnetic_order": "ferromagnetic", "kind_of_order_is_decided_in_this_method": true, "net_moment_μB_per_formula_unit": 7.55, "magnetisation_T": 1.25, "site_moments_μB": {"Fe": 3.37, "Pd": 0.33, "Pt": 0.43}, "spin_polarisation_at_fermi_level_percent": -57, "with_spin_orbit": {"sizes_of_spin_moments_μB": {"Fe": 3.37, "Pd": 0.33, "Pt": 0.42}, "net_spin_moment_μB_per_formula_unit": 7.54}, "without_it_on_the_same_k_points": {"sizes_of_spin_moments_μB": {"Fe": 3.38, "Pd": 0.33, "Pt": 0.43}, "net_spin_moment_μB_per_formula_unit": 7.57}, "list_of_orders": [{"order": "parallel spins", "energy_meV_per_magnetic_atom": 0}, {"order": "spins opposed in none of the Fe–Fe pairs at 2.75 Å, all at 2.88 Å, none at 3.64 Å and none at 4.75 Å", "energy_meV_per_magnetic_atom": 9.3}, {"order": "spins opposed in none of the Fe–Fe pairs at 2.75 Å, none at 2.88 Å, none at 3.64 Å and all at 4.75 Å", "energy_meV_per_magnetic_atom": 55}, {"order": "spins opposed in none of the Fe–Fe pairs at 2.75 Å, all at 2.88 Å, none at 3.64 Å and all at 4.75 Å", "energy_meV_per_magnetic_atom": 71}, {"order": "spins opposed in all of the Fe–Fe pairs at 2.75 Å, all at 2.88 Å, all at 3.64 Å and half at 4.75 Å", "energy_meV_per_magnetic_atom": 128}]}, "structure": {"cell": {"a": 2.747, "b": 3.642, "c": 14.084}, "sites": [["Fe", "4i", 0, 0, 0.3977], ["Pd", "4i", 0, 0, 0.1954], ["Pt", "2a", 0, 0, 0]], "relaxed_in": "r²SCAN", "starting_structure": "a calculated one from the Alexandria database"}, "ground_state": {"method": "r²SCAN", "program": "dft", "energy_above_hull_meV_per_atom": 13}, "notes_on_the_results": {"notes": ["By their coarse meshes of k-points, the list's energies can be several meV off.", "The polarisation is averaged over about 0.1 eV, and is negative since it favours the minority spin.", "This is the lowest state found from 13 collinear starts. The list's distances and energies, per Fe, are from rougher runs with fewer k-points, on the structure relaxed from parallel spins. With the two compared states relaxed and with the full k-points, the best other state lies 6.9 meV per Fe higher. The list leaves out further states, from +101 up."]}}